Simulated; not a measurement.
{"formula": "MnBr2·4H2O", "space_group": "P2_1/c", "property": "band gap", "method": {"name": "HSE06, without phonons or spin–orbit coupling", "program": "dft"}, "notes": ["Excitations within a partly filled d shell can absorb light far below this gap.", "Coordinates of k are in the reciprocal axes of the conventional cell.", "The remaining notes are on the crystal's structure and ground state.", "r²SCAN+U+rVV10 can choose the wrong magnetic order, or give one to a crystal that really has none."], "caution": "The crystal's structure or ground state is in some doubt; see the notes after the results.", "values": {"band_gap_eV": 4.96, "gap_type": "indirect", "valence_top_at": "zone-boundary point k = (0.5, 0, 0)", "conduction_bottom_at": "Γ", "least_direct_gap_eV": 5.0, "least_direct_gap_at": "Γ", "sizes_of_the_largest_moments_within_atomic_spheres_μB": {"Mn": 4.27}}, "structure": {"cell": {"a": 6.191, "b": 9.552, "c": 12.159, "beta": 110.38}, "sites": [["Mn", "4e", 0.2524, 0.1602, 0.2384], ["O", "4e", 0.0414, 0.6134, 0.1994], ["O", "4e", 0.1681, 0.5326, 0.6402], ["O", "4e", 0.4769, 0.7235, 0.3309], ["O", "4e", 0.4875, 0.0211, 0.3666], ["H", "4e", 0.0089, 0.6495, 0.1195], ["H", "4e", 0.0134, 0.5696, 0.6024], ["H", "4e", 0.0617, 0.513, 0.1906], ["H", "4e", 0.2714, 0.5786, 0.6068], ["H", "4e", 0.3209, 0.6878, 0.2888], ["H", "4e", 0.3795, 0.5463, 0.0658], ["H", "4e", 0.4881, 0.1956, 0.087], ["H", "4e", 0.4904, 0.5798, 0.8539], ["Br", "4e", 0.0363, 0.6902, 0.9375], ["Br", "4e", 0.3549, 0.1349, 0.8923]], "relaxed_in": "r²SCAN+U+rVV10 (U = 1.7 eV on Mn)", "starting_structure": "a calculated one from the Materials Project"}, "ground_state": {"method": "r²SCAN+U+rVV10", "program": "dft", "energy_above_hull_meV_per_atom": 0, "band_gap_eV": 4.12, "magnetic_order": "antiferromagnetic", "kind_of_order_is_decided_in_this_method": false}, "notes_on_the_results": {"notes": ["The remaining notes are on the crystal's structure and ground state.", "The magnetic order is undecided, since the lowest states are too close to rank with confidence.", "The gap depends on the order: in r²SCAN+U+rVV10 and on the same k-points, another state, with a net moment of 2.5 μB per formula unit, has a gap that is 0.22 eV narrower."], "on_the_method": {"known_error": "We have no test on such salts of divalent manganese, and in our tests on ten ionic halides without moments, to which it gave 4 to 6 eV, HSE06 was 1.1 to 2.6 eV narrower than the measured band gap."}}, "run_times": {"this_property": ["HSE06 single point with band energies (60 atoms, 12 k-points, bands at 6 k-points, spin-polarised): 44 s on 32 vCPUs (AMD EPYC)."]}}